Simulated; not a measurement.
{"reaction": "[TiO(H₂O)₅]²⁺ + C₂H₆O₂ ⇌ [TiO(C₂H₆O₂)(H₂O)₃]²⁺ + 2 H₂O", "what": "Exchange of hydroxide, oxide or water for C₂H₆O₂, to give Ti(IV) with 1 × ethylene glycol, at a net charge of +2", "ligand": {"name": "ethylene glycol", "as_a_neutral_molecule": "C₂H₆O₂", "SMILES_without_its_movable_protons,_and_with_its_donors_numbered": "[O-:1]CC[O-:2]"}, "about": "An equilibrium in water at 25 °C and infinite dilution, of the sort that decides what wet etches, cleans and polishes dissolve and keep in solution. A complex here has one central atom, and is given in its lowest form found, with whatever number of bound waters that has. Ions and ligands are crossed to fill series, so many of these species would really precipitate, polymerise or react further, or form too slowly to be seen, and none of that is considered.", "series": ["Exchange of hydroxide, oxide or water for C₂H₆O₂, to give M(IV) with 1 × ethylene glycol, at a net charge of +2", "Exchange of hydroxide, oxide or water for L, with a charge of 0, to give Ti(IV) with 1 × L, at a net charge of +2", "Exchange of hydroxide, oxide or water for C₂H₆O₂, to give Ti(IV) with n × ethylene glycol, at a net charge of +2", "Exchange of hydroxide, oxide or water for C₂H₆O₂, to give Ti(IV) with 1 × ethylene glycol, at a net charge of q"], "method": {"solvent": "There are two models of the water, both inside a continuum. The fuller one gives each solute 12 explicit outer waters, beyond any that are bound to its centre. The other has no outer waters. The continuum has no hydrogen bonds, and hydrates small or highly charged ions too weakly, so without outer waters a reaction that neutralises charge is often too favourable by many powers of ten.", "structures": "The learned potential OrbMol-v2, with a cheap continuum and corrections from DFT, searched the number of bound waters, the donors, the protons' places, the shape and the conformation. The lowest forms were then relaxed in B3LYP-D4 by PySCF, in C-PCM water with SMD's radii, with def2-SVP on H to F, def2-TZVP on heavier atoms (less the main groups' f functions), and diffuse functions on N, chalcogens and halogens. They were ranked by their free energy in ωB97M-V, the main method, less 8 kJ/mol for each bound water, which is our estimate of its gain from outer waters. The lowest was given outer waters, as were any close second and any likely form with one or two more bound waters, which may last only among outer ones. The lowest of those was then taken, by that method and the potential's vibrations, or by DFT's own where those were in doubt. It's used in every method. The model with no outer waters uses the form from which that cluster was begun, which needn't be its own lowest. Except under its clusters, a species is described below as it is with no outer waters.", "outer_waters": "The learned potential searched about 250 arrangements of the outer waters on that form, and B3LYP-D4 relaxed the whole of the likeliest cluster in which the solute keeps its protons and ligands. Its vibrations are from one-sided differences of DFT's forces, less the potential's estimate of their anharmonic error. A solute X has the chemical potential of X(H₂O)₁₂, less that of (H₂O)₁₂ at a twelfth of the liquid's concentration. One minimum so stands for the liquid's many arrangements. Bound waters may come off as it relaxes, which leaves more than 12 outer ones, and those further ones are subtracted at water's own chemical potential. The solute's conformation isn't searched again among the waters, so it may keep an inner hydrogen bond that they would really open. A free ligand, or an ion with only water's ligands, usually has the mean of two or three independent searches. Any CCSD(T) value with outer waters is ωB97M-V's, plus what CCSD(T) changes in the reaction without them, in which each proton is for this counted as H₃O⁺ less H₂O. There is none if a species has another form among the waters.", "free_energies": "All methods share the terms for nuclear motion: a rigid rotor with B3LYP-D4's unscaled harmonic vibrations, from differences of its forces, with Grimme's free-rotor entropy for modes under about 100 cm⁻¹. Small imaginary wavenumbers, which waters' nearly free turns often give, count as real. The terms include the spin's multiplicity and the symmetry number, which for a complex and its clusters is that of its donors on the nearest ideal polyhedron, halved if it's chiral and its ligand isn't. A linear complex has the whole molecule's, if that is larger. Other forms, conformers and orbital degeneracy aren't counted. Solutes are at 1 mol/L, and water is the pure liquid.", "stand_ins": "So it searched again, with a closed-shell element standing in for the centre, for the outer waters of [TiO(H₂O)₅]²⁺, and for the outer waters of [TiO(C₂H₆O₂)(H₂O)₃]²⁺. DFT relaxed both results with the real element, and the second was taken if it was clearly lower or a new form.", "energies": "Final energies are single points by PySCF, in the def2-TZVPD basis with density fitting, in SMD's continuum of water at 25 °C, with SMD18's radii for Br and I and at least 2 Å for each metal. Elements past Kr have def2's scalar-relativistic core potentials, and there is no other relativity, no spin–orbit coupling and no counterpoise correction. The second continuum is C-PCM, with 1.2 times the van der Waals radii (1.32 Å for H, and at least 2.4 Å for metals) and no surface tensions. The values in a vacuum are on the same structures. There most ions with two or more negative charges don't bind their last electrons, which only the basis holds in. CCSD(T) is a composite estimate of its basis limit in a vacuum, with ωB97M-V's solvation energy added: Hartree–Fock in quadruple zeta, MP2's correlation extrapolated from triple and quadruple zeta (both by PySCF), and Psi4's DLPNO-CCSD(T) less its local MP2 in triple zeta, with its normal cut-offs, but for a tight one on pairs and looser ones on triples. The bases are jun-cc-pV(n+d)Z for H, B to F and Al to Cl, cc-pwCVnZ for the d block, and aug-cc-pwCVnZ less its highest diffuse shell for the heavier p block, with core potentials from Cu on. The d block's outer cores and the heavier p block's d shells are correlated, and other cores are frozen. On 14 small reactions of ours, the local approximation was 0.014 eV (0.6% of their mean size) from canonical CCSD(T) on average, and at most 0.04 eV (3%), and bound every complex a little too weakly. The local approximation can err more for a metal's oxo ions than for other species. On seven such reactions it was within 0.04 eV of canonical CCSD(T) for four, and off by 1.0, 2.2 and 2.3 powers of ten for the rest, the last being for HMnO₄'s pKa with no outer waters, which it puts at −2.0 against the canonical −4.3 (about 50% off).", "water": "With outer waters, a water molecule's chemical potential is the step from (H₂O)₁₂ to (H₂O)₁₃, by the means of about 16 searches of each. Without them, it's that of one molecule in the continuum, at 55.34 mol/L.", "properties": "Charges, spins and Wiberg's bond orders are of ωB97M-V's orbitals in SMD, in intrinsic atomic orbitals that are built on the free atoms' Hartree–Fock orbitals. The frontier levels are that calculation's too, where the lowest empty one is often a diffuse state, and the dipole is about the centre of mass.", "tests": "Of 464 species that were searched again with twice the starts, 13 came out over 14 kJ/mol lower with outer waters, which is 2.5 powers of ten in a constant, and 13 as much higher. The largest fall was 25 kJ/mol. Of 925 searches of outer waters on ions that had several, 1 ended over 25 kJ/mol above their middle one, or the lower of two. Such a stray is left out, but wouldn't be noticed in a complex with a ligand, which nearly always has only one. In 189 reactions with no outer waters, ωB97M-V/def2-QZVPPD was 2.9 kJ/mol from the main method on average (4.2% of their free energies' mean size). In 189 reactions with no outer waters, ωB97M-V by Psi4 was 0.9 kJ/mol from the main method on average (1.3% of their free energies' mean size).", "runs": "The runs below include those on rival forms, whose warnings needn't apply to the forms that are used."}, "results": [{"model": "with 12 outer waters", "equation": "[TiO(H₂O)₅]²⁺ + C₂H₆O₂ ⇌ [TiO(C₂H₆O₂)(H₂O)₃]²⁺ + 2 H₂O", "known_error": "We found too few measured constants of this sort to check it. As a rough guide, this is the check of our binding constants. Against 553 binding constants that were measured, or follow from measured constants, ωB97M-V's values with 12 outer waters were 2.5 powers of ten off on average (50% of their mean size), with a mean error of +1.8.", "scatter": "Independent searches of one solute's outer waters scatter by about 6 kJ/mol, which here is a standard deviation of about 1.4 in the value.", "log₁₀ K of exchange": {"ωB97M-V": 1.9, "PBE0-D3(BJ)": 2.9, "r²SCAN-D4": 2.2, "CCSD(T)": 2.0}, "agreement": "The 4 methods agree in sign, and span 1.0, or 53% of ωB97M-V's value. They share the structures and the model of the water, whose errors aren't in that spread."}, {"model": "with no outer waters", "equation": "[TiO(H₂O)₅]²⁺ + C₂H₆O₂ ⇌ [TiO(C₂H₆O₂)(H₂O)₃]²⁺ + 2 H₂O", "known_error": "We found too few measured constants of this sort to check it. As a rough guide, this is the check of our binding constants. Against 553 binding constants that were measured, or follow from measured constants, ωB97M-V's values with no outer waters were 9.3 powers of ten off on average (185% of their mean size), with a mean error of +9.3.", "log₁₀ K of exchange": {"ωB97M-V": 1.2, "PBE0-D3(BJ)": 1.1, "r²SCAN-D4": 0.8, "LC-ωPBE-D3(BJ)": 1.8, "CCSD(T)": 1.3}, "agreement": "The 5 methods agree in sign, and span 1.0, or 83% of ωB97M-V's value. They share the structures and the model of the water, whose errors aren't in that spread.", "in_another_continuum": {"ωB97M-V in C-PCM": 1.8}}], "free_energy's_parts_kJ_per_mol": {"ωB97M-V energy in a vacuum": -29.4, "ωB97M-V SMD solvation": 33.5, "B3LYP-D4 nuclear motion, with spin and symmetry": -10.7, "total with no outer waters": -6.6, "ωB97M-V change to the model with outer waters": -4.3, "total with 12 outer waters": -10.9}, "species": [{"species": "[TiO(H₂O)₅]²⁺", "spin": "singlet", "coordination_number": 6, "shape": "octahedral", "opposite_each_other": ["H₂O and H₂O", "H₂O and H₂O", "H₂O and O"], "bonds_to_the_centre": [{"donor": "O", "B3LYP-D4_lengths_Å": [1.616], "ωB97M-V_bond_orders": [2.12]}, {"donor": "H₂O", "B3LYP-D4_lengths_Å": [2.069, 2.074, 2.078, 2.078, 2.309], "ωB97M-V_bond_orders": [0.4, 0.4, 0.39, 0.39, 0.18]}], "ωB97M-V_charges_e": {"Ti": 1.46, "H₂O, on average": 0.22, "O": -0.54}, "most_positive_proton": {"on": "O", "ωB97M-V_charge_e": 0.457, "B3LYP-D4_bond_length_Å": 0.972}, "ωB97M-V_levels_eV": {"highest filled": -12.238, "lowest empty": -0.121}, "ωB97M-V_dipole_D": 10.23, "ωB97M-V_SMD_solvation_energy_kJ_per_mol": -983.9, "CCSD_T1_diagnostic": 0.0226, "B3LYP-D4_zero_point_energy_kJ_per_mol": 331.2, "symmetry_number": 4, "searched": {"relaxations by the learned potential": 264, "constitutions ranked by DFT": 16, "forms that DFT began to relax": 6}, "other_forms": [{"form": "[Ti(OH)₂(H₂O)₄]²⁺", "spin": "singlet", "shape": "octahedral", "donors": {"H₂O": 4, "OH": 2}, "free_energy_above_it_with_no_outer_waters_kJ_per_mol": {"ωB97M-V": 10.5, "PBE0-D3(BJ)": 5.5, "r²SCAN-D4": -2.2, "LC-ωPBE-D3(BJ)": 15.5}}, {"form": "[TiO(H₂O)₆]²⁺", "spin": "singlet", "shape": "pentagonal bipyramidal", "donors": {"O": 1, "H₂O": 6}, "free_energy_above_it_with_no_outer_waters_kJ_per_mol": {"ωB97M-V": 32.3, "PBE0-D3(BJ)": 35.7, "r²SCAN-D4": 27.1, "LC-ωPBE-D3(BJ)": 39.4}}], "forms_compared_with_outer_waters": {"about": "Each is from its own search, and as DFT left it. Their free energies are by ωB97M-V and the learned potential's vibrations, and are unsure by about 10 kJ/mol. ", "forms": [{"form": "[TiO(H₂O)₅]²⁺", "spin": "singlet", "shape": "octahedral", "donors": {"H₂O": 5, "O": 1}, "free_energy_kJ_per_mol": 0}, {"form": "[Ti(OH)₂(H₂O)₄]²⁺", "spin": "singlet", "shape": "octahedral", "donors": {"H₂O": 4, "OH": 2}, "free_energy_kJ_per_mol": 2}, {"form": "[TiO(H₂O)₆]²⁺", "spin": "singlet", "shape": "pentagonal bipyramidal", "donors": {"H₂O": 6, "O": 1}, "free_energy_kJ_per_mol": 41}]}, "its_clusters_with_outer_waters": [{"hydrogen_bonds_given_to_the_outer_waters": 9, "hydrogen_bonds_taken_from_them": 2, "ωB97M-V_charge_on_them_e": 0.73, "B3LYP-D4_bonds_to_the_centre_Å": {"O": [1.625], "H₂O": [2.032, 2.038, 2.077, 2.08, 2.508]}, "ωB97M-V_chemical_potential_less_that_with_no_outer_waters_kJ_per_mol": -43.9}, {"hydrogen_bonds_given_to_the_outer_waters": 10, "hydrogen_bonds_taken_from_them": 2, "ωB97M-V_charge_on_them_e": 0.79, "B3LYP-D4_bonds_to_the_centre_Å": {"O": [1.629], "H₂O": [2.034, 2.04, 2.065, 2.065, 2.54]}, "ωB97M-V_chemical_potential_less_that_with_no_outer_waters_kJ_per_mol": -38.7}]}, {"species": "C₂H₆O₂", "spin": "singlet", "the_ligands'_movable_protons_are_on": {"alcohol O": 2}, "most_positive_proton": {"on": "O", "ωB97M-V_charge_e": 0.4, "B3LYP-D4_bond_length_Å": 0.97}, "ωB97M-V_most_negative_donor's_charge_e": -0.66, "ωB97M-V_levels_eV": {"highest filled": -10.149, "lowest empty": 1.141}, "ωB97M-V_dipole_D": 3.26, "ωB97M-V_SMD_solvation_energy_kJ_per_mol": -40.4, "CCSD_T1_diagnostic": 0.0103, "B3LYP-D4_zero_point_energy_kJ_per_mol": 222.2, "symmetry_number": 1, "searched": {"relaxations by the learned potential": 132, "constitutions ranked by DFT": 1, "forms that DFT began to relax": 4}, "its_clusters_with_outer_waters": [{"hydrogen_bonds_given_to_the_outer_waters": 2, "hydrogen_bonds_taken_from_them": 3, "ωB97M-V_charge_on_them_e": -0.06, "ωB97M-V_chemical_potential_less_that_with_no_outer_waters_kJ_per_mol": 10.6}, {"hydrogen_bonds_given_to_the_outer_waters": 2, "hydrogen_bonds_taken_from_them": 3, "ωB97M-V_charge_on_them_e": -0.03, "ωB97M-V_chemical_potential_less_that_with_no_outer_waters_kJ_per_mol": 19.2}, {"hydrogen_bonds_given_to_the_outer_waters": 2, "hydrogen_bonds_taken_from_them": 3, "ωB97M-V_charge_on_them_e": -0.04, "ωB97M-V_chemical_potential_less_that_with_no_outer_waters_kJ_per_mol": 11.1}]}, {"species": "[TiO(C₂H₆O₂)(H₂O)₃]²⁺", "spin": "singlet", "coordination_number": 6, "shape": "distorted octahedral", "opposite_each_other": ["H₂O and H₂O", "H₂O and alcohol OH of C₂H₆O₂", "O and alcohol OH of C₂H₆O₂"], "bonds_to_the_centre": [{"donor": "alcohol OH of C₂H₆O₂", "B3LYP-D4_lengths_Å": [2.075, 2.34], "ωB97M-V_bond_orders": [0.4, 0.17]}, {"donor": "O", "B3LYP-D4_lengths_Å": [1.616], "ωB97M-V_bond_orders": [2.12]}, {"donor": "H₂O", "B3LYP-D4_lengths_Å": [2.072, 2.074, 2.075], "ωB97M-V_bond_orders": [0.4, 0.4, 0.4]}], "ωB97M-V_charges_e": {"Ti": 1.45, "C₂H₆O₂": 0.38, "O": -0.54, "H₂O, on average": 0.24}, "the_ligands'_movable_protons_are_on": {"alcohol O, bound to the centre": 2}, "most_positive_proton": {"on": "O", "ωB97M-V_charge_e": 0.457, "B3LYP-D4_bond_length_Å": 0.972}, "ωB97M-V_levels_eV": {"highest filled": -11.397, "lowest empty": -0.139}, "ωB97M-V_dipole_D": 8.93, "ωB97M-V_SMD_solvation_energy_kJ_per_mol": -929.2, "CCSD_T1_diagnostic": 0.0212, "B3LYP-D4_zero_point_energy_kJ_per_mol": 431.2, "symmetry_number": 1, "searched": {"relaxations by the learned potential": 176, "constitutions ranked by DFT": 27, "forms that DFT began to relax": 9}, "other_forms": [{"form": "[Ti(C₂H₅O₂)(OH)(H₂O)₄]²⁺", "spin": "singlet", "shape": "octahedral", "donors": {"alcohol O of C₂H₅O₂": 1, "H₂O": 4, "OH": 1}, "the_ligands'_movable_protons_are_on": {"alcohol O": 1}, "free_energy_above_it_with_no_outer_waters_kJ_per_mol": {"ωB97M-V": 9.3, "PBE0-D3(BJ)": -0.4, "r²SCAN-D4": -12.0, "LC-ωPBE-D3(BJ)": 17.7}}, {"form": "[Ti(C₂H₅O₂)(OH)(H₂O)₃]²⁺", "spin": "singlet", "shape": "octahedral", "donors": {"alcohol OH of C₂H₅O₂": 1, "alcohol O of C₂H₅O₂": 1, "H₂O": 3, "OH": 1}, "the_ligands'_movable_protons_are_on": {"alcohol O, bound to the centre": 1}, "free_energy_above_it_with_no_outer_waters_kJ_per_mol": {"ωB97M-V": 3.8, "PBE0-D3(BJ)": -4.2, "r²SCAN-D4": -13.6, "LC-ωPBE-D3(BJ)": 8.4}}, {"form": "[TiO(C₂H₆O₂)(H₂O)₄]²⁺", "spin": "singlet", "shape": "octahedral", "donors": {"alcohol OH of C₂H₆O₂": 1, "H₂O": 4, "O": 1}, "the_ligands'_movable_protons_are_on": {"alcohol O": 1, "alcohol O, bound to the centre": 1}, "free_energy_above_it_with_no_outer_waters_kJ_per_mol": {"ωB97M-V": 14.5, "PBE0-D3(BJ)": 12.5, "r²SCAN-D4": 10.4, "LC-ωPBE-D3(BJ)": 18.0}}], "B3LYP-D4_harmonic_wavenumbers_cm⁻¹": "60 89 91 104 115 133 148 163 172 189 199 215 218 251 261 295 309 321 326 356 383 420 432 457 578 620 630 648 867 894 1005 1024 1063 1100 1180 1231 1249 1296 1393 1454 1460 1464 1565 1567 1571 3066 3083 3132 3162 3719 3724 3728 3743 3770 3795 3804 3808", "B3LYP-D4_atoms_Å": "Ti 0.000 0.000 0.000; O 0.277 -1.698 -1.161; C -0.641 -2.046 -2.235; C -2.028 -1.759 -1.718; O -1.981 -0.428 -1.170; H -0.396 -1.427 -3.111; H -0.520 -3.110 -2.477; H -2.312 -2.472 -0.928; H -2.755 -1.813 -2.541; O 1.452 0.092 0.702; O 0.402 1.136 -1.689; O -0.960 1.658 0.789; O -0.910 -1.171 1.450; H 1.185 -1.991 -1.352; H -2.826 -0.203 -0.748; H -0.325 1.456 -2.251; H 1.095 1.818 -1.686; H -1.920 1.767 0.669; H -0.744 1.970 1.685; H -0.589 -1.172 2.368; H -1.877 -1.280 1.474", "forms_compared_with_outer_waters": {"about": "Each is from its own search, and as DFT left it. Their free energies are by ωB97M-V and B3LYP-D4's vibrations, since the learned potential's were in doubt here.", "forms": [{"form": "[TiO(C₂H₆O₂)(H₂O)₃]²⁺", "spin": "singlet", "shape": "octahedral", "donors": {"alcohol OH of C₂H₆O₂": 2, "O": 1, "H₂O": 3}, "the_ligands'_movable_protons_are_on": {"alcohol O, bound to the centre": 2}, "free_energy_kJ_per_mol": 0}, {"form": "[Ti(C₂H₅O₂)(OH)(H₂O)₄]²⁺", "spin": "singlet", "shape": "octahedral", "donors": {"alcohol O of C₂H₅O₂": 1, "H₂O": 4, "OH": 1}, "the_ligands'_movable_protons_are_on": {"alcohol O": 1}, "free_energy_kJ_per_mol": 10}]}, "its_clusters_with_outer_waters": [{"hydrogen_bonds_given_to_the_outer_waters": 8, "hydrogen_bonds_taken_from_them": 2, "ωB97M-V_charge_on_them_e": 0.73, "B3LYP-D4_bonds_to_the_centre_Å": {"alcohol OH of C₂H₆O₂": [2.034, 2.59], "O": [1.627], "H₂O": [2.044, 2.044, 2.072]}, "ωB97M-V_chemical_potential_less_that_with_no_outer_waters_kJ_per_mol": -50.1}], "the_first_cluster's_B3LYP-D4_atoms_Å": "Ti 0.000 0.000 0.000; O 0.098 -1.317 -1.547; C -0.907 -1.421 -2.572; C -2.275 -1.409 -1.927; O -2.337 -0.246 -1.089; H -0.786 -0.562 -3.249; H -0.746 -2.349 -3.137; H -2.421 -2.309 -1.311; H -3.059 -1.372 -2.702; O 1.510 -0.137 0.592; O 0.216 1.513 -1.359; O -0.855 1.424 1.192; O -0.885 -1.399 1.246; H 0.621 -2.214 -1.425; H -2.931 -0.434 -0.316; H -0.613 1.883 -1.765; H 0.822 2.276 -1.117; H -1.400 2.185 0.843; H -1.073 1.298 2.160; H -0.546 -1.401 2.198; H -1.888 -1.330 1.301; O -5.085 -3.263 1.138; H -4.596 -4.076 1.342; H -5.482 -3.431 0.268; O 1.276 -3.502 -1.214; H 0.667 -3.901 -0.544; H 1.193 -4.058 -2.027; O 1.095 -5.014 -3.507; H 0.334 -5.618 -3.491; H 0.946 -4.460 -4.289; O 1.863 3.445 -0.676; H 1.697 4.287 -1.130; H 1.766 3.651 0.268; O -4.698 3.045 1.689; H -3.901 3.205 1.129; H -5.433 2.956 1.064; O -2.367 3.394 0.253; H -1.969 4.277 0.280; H -2.411 3.140 -0.702; O -2.240 2.204 -2.166; H -2.489 1.283 -1.903; H -2.572 2.352 -3.064; O -1.558 1.070 3.726; H -1.411 1.821 4.321; H -2.542 0.986 3.618; O -4.158 0.797 3.070; H -4.426 1.627 2.588; H -4.851 0.626 3.726; O -3.486 -1.047 1.179; H -3.813 -0.429 1.877; H -4.076 -1.839 1.173; O -0.090 -1.228 3.728; H -0.620 -0.418 3.921; H -0.445 -1.918 4.310; O -0.535 -4.164 0.721; H -1.358 -4.515 0.347; H -0.722 -3.216 0.895"}], "run_times": ["a search by a learned potential (OrbMol-v2, with a cheap continuum), with single points by B3LYP-D4 in C-PCM water in PySCF, 3 runs (3 to 20 atoms): 18 to 161 s each on 8 vCPUs (AMD EPYC, Intel Xeon).", "relaxation of the likeliest forms by B3LYP-D4 in C-PCM water, in PySCF, 3 runs (17 to 27 atoms): 244 to 865 s each on 8 vCPUs (AMD EPYC).", "a search by a learned potential (OrbMol-v2, with a cheap continuum), with single points and forces by B3LYP-D4 in C-PCM water in PySCF, 2 runs (20 to 27 atoms): 174 to 790 s each on 8 vCPUs (AMD EPYC, Intel Xeon).", "relaxation of the likeliest forms by B3LYP-D4 in C-PCM water, in PySCF, 2 runs (3 to 10 atoms): 17 to 72 s each on 4 vCPUs (AMD EPYC).", "vibrations by B3LYP-D4 in C-PCM water, in PySCF, 2 runs (3 to 10 atoms): 5 to 59 s each on 4 vCPUs (AMD EPYC).", "def2-TZVPD single points in PySCF, in four functionals in SMD water, and in ωB97M-V also in C-PCM and a vacuum, 13 runs (3 to 24 atoms): 11 to 1,116 s each on 4 vCPUs (AMD EPYC, Intel Xeon).", "vibrations by B3LYP-D4 in C-PCM water, in PySCF, 8 runs (17 to 24 atoms): 204 to 698 s each on 16 vCPUs (AMD EPYC, Intel Xeon).", "a search for forms with more bound waters by a learned potential (OrbMol-v2, with a cheap continuum), with single points by B3LYP-D4 in C-PCM water in PySCF, 2 runs (20 to 27 atoms): 55 to 88 s each on 8 vCPUs (AMD EPYC).", "a search of outer waters by a learned potential (OrbMol-v2, with a cheap continuum), 11 runs (46 to 60 atoms): 451 to 1,646 s each on 32 vCPUs (AMD EPYC, Intel Xeon).", "relaxation with outer waters by B3LYP-D4 in C-PCM water, in PySCF, 19 runs (46 to 60 atoms): 384 to 2,503 s each on 16 vCPUs (AMD EPYC, Intel Xeon).", "a search of outer waters by a learned potential (OrbMol-v2, with a cheap continuum), with a closed-shell stand-in for the centre, 8 runs (53 to 60 atoms): 1,383 to 2,131 s each on 32 vCPUs (AMD EPYC).", "def2-TZVPD single points in PySCF, in three functionals in SMD water, 9 runs (46 to 56 atoms): 429 to 1,744 s each on 16 vCPUs (AMD EPYC, Intel Xeon).", "vibrations with outer waters by B3LYP-D4 in C-PCM water, in PySCF, 12 runs (46 to 60 atoms): 1,143 to 4,496 s each on 32 vCPUs (AMD EPYC, Intel Xeon).", "def2-TZVPD single points in PySCF, in three functionals in SMD water, 2 runs (57 to 60 atoms): 799 to 1,182 s each on 32 vCPUs (AMD EPYC)."]}